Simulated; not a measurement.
{"material": "amorphous Si₄₂N₃₂H₂₆ at 2.024 g/cm³", "nominal_atomic_percent": {"H": 26.0, "N": 32.0, "Si": 42.0}, "how_its_cells_were_made": "Learned potentials (NEPs) cooled 6 melts of about 123 atoms (starting temperature 3400 to 4000 K) at 7.5 to 33 K/ps, at the stated density. Of several coolings of each, the amorphous one of lowest energy was annealed by the learned potential PET-MAD. The amorphous ones were 4 from NEP89 and 2 from the NEP fitted to PBEsol. VASP, in r²SCAN+rVV10 without spin, then relaxed each glass's atoms at 0 K. Springs hindered gas molecules from forming while it was hot. The density is an input. So fast a quench leaves far more dangling bonds than a real film has, and the composition may really crystallise or unmix.", "cell": "Number 2 of 6. One cell's values scatter about the glass's.", "atoms_in_the_cell": {"H": 32, "N": 38, "Si": 51}, "structure": {"method": "A learned potential's quench, last relaxed in r²SCAN+rVV10 by our DFT code.", "cubic_cell_side_angstrom": 11.789, "positions_angstrom": {"H": [[0.48, 6.23, 10.62], [9.0, 9.62, 9.61], [6.42, 8.95, 8.51], [7.73, 7.56, 10.96], [10.37, 1.71, 9.28], [10.97, 2.04, 6.29], [2.89, 7.21, 0.49], [8.28, 4.24, 7.12], [0.62, 11.63, 4.91], [8.5, 7.41, 5.89], [9.54, 1.62, 3.67], [4.95, 7.44, 9.61], [0.43, 0.27, 8.86], [2.64, 2.67, 3.74], [3.06, 5.99, 10.12], [6.41, 1.2, 3.09], [8.32, 5.61, 8.75], [8.27, 11.2, 4.1], [9.78, 11.48, 10.84], [7.55, 9.0, 4.42], [10.43, 3.3, 8.24], [6.07, 4.29, 11.54], [5.83, 3.23, 4.68], [4.24, 0.07, 3.26], [1.8, 1.6, 5.92], [8.68, 7.67, 2.91], [7.05, 11.05, 11.69], [0.3, 2.19, 3.09], [10.07, 3.86, 0.88], [8.18, 8.06, 8.03], [7.91, 0.8, 1.3], [4.62, 10.73, 10.12]], "N": [[3.29, 0.93, 8.11], [2.17, 9.73, 4.01], [4.19, 0.32, 5.84], [4.92, 4.92, 2.04], [7.51, 5.94, 1.24], [10.53, 9.16, 7.38], [4.77, 1.53, 10.55], [8.52, 4.03, 6.15], [4.51, 5.49, 4.88], [10.21, 7.29, 9.46], [11.06, 4.86, 5.25], [8.61, 5.16, 3.66], [10.19, 3.57, 1.84], [5.87, 0.17, 8.32], [6.98, 10.44, 6.44], [1.75, 5.1, 6.71], [2.73, 3.5, 8.96], [3.49, 3.19, 3.52], [3.81, 3.22, 6.39], [9.04, 2.43, 4.04], [10.08, 1.63, 6.57], [5.88, 7.76, 6.17], [0.3, 7.06, 6.38], [7.35, 3.31, 1.86], [2.55, 8.13, 8.68], [9.42, 6.98, 5.77], [6.26, 7.03, 3.44], [3.11, 7.7, 5.82], [4.9, 9.49, 4.32], [4.28, 9.83, 7.33], [8.66, 0.09, 8.45], [7.51, 1.12, 6.06], [11.53, 11.61, 8.25], [1.44, 9.85, 6.71], [3.5, 7.35, 3.06], [11.26, 9.27, 4.78], [4.13, 5.84, 7.7], [7.09, 11.37, 10.73]], "Si": [[7.82, 6.48, 2.86], [8.73, 2.34, 5.73], [3.71, 11.04, 0.94], [11.07, 9.06, 3.04], [11.58, 7.56, 10.57], [0.08, 3.47, 2.34], [0.38, 5.29, 3.89], [9.59, 9.92, 1.53], [8.53, 6.59, 11.79], [6.76, 1.65, 1.7], [0.02, 5.36, 6.81], [7.3, 0.07, 7.41], [6.22, 8.37, 4.52], [3.31, 1.89, 9.58], [5.57, 0.07, 10.01], [4.46, 3.74, 4.87], [1.73, 6.46, 5.58], [3.42, 8.62, 4.23], [1.38, 9.08, 9.72], [4.59, 6.59, 6.22], [9.49, 8.46, 8.52], [8.6, 11.22, 10.01], [10.79, 8.09, 5.98], [11.14, 4.43, 8.85], [4.41, 11.56, 7.47], [1.24, 3.48, 9.97], [2.0, 10.1, 2.23], [7.14, 11.53, 5.0], [10.4, 7.81, 0.75], [4.63, 1.53, 0.6], [0.14, 7.04, 2.34], [3.78, 3.52, 1.82], [8.77, 3.63, 2.83], [0.92, 10.2, 5.09], [1.66, 10.83, 11.44], [0.19, 10.0, 7.94], [1.54, 1.43, 11.07], [4.76, 6.16, 3.24], [6.43, 4.59, 1.16], [3.18, 1.6, 6.48], [2.81, 8.94, 7.19], [4.91, 11.29, 4.45], [1.69, 3.43, 0.58], [3.68, 6.86, 9.1], [3.09, 4.38, 7.5], [11.76, 11.04, 1.47], [5.93, 9.23, 7.15], [2.34, 7.75, 1.76], [10.18, 0.85, 8.09], [9.37, 5.27, 5.23], [9.42, 5.73, 9.76]]}}, "density": {"method": "It's an input.", "g_per_cm3": 2.02}, "pressure": {"method": "The static pressure at that density, in r²SCAN+rVV10 by our DFT code.", "known_error": "It was within 1.5 GPa of VASP's in 19 films. It depends on the quench, and isn't a prediction of a deposited film's stress.", "gpa": -2.1}, "thermal_conductivity": {"method": "Calculated by the harmonic theory of Allen and Feldman, in r²SCAN+rVV10 without spin, by our plane-wave PAW DFT code. That relaxed the cell's atoms again at its volume, to 0.003 eV/Å, and found its force constants by perturbation theory, at 500 eV and the k-point (¼, ¼, ¼). They were interpolated to 4×4×4 wavevectors, with the long-ranged forces of the Born charges. A mode's diffusivity sums its couplings to the others by the heat flux, and we gave that sum's delta function a Gaussian's standard deviation of 1.5 meV, which is four spacings of the lower half of the modes. The modes have Bose–Einstein statistics, and the structure is frozen at every temperature. Anharmonicity, the long free paths of sound waves, any electrons' heat and a film's interfaces are left out.", "known_error": "It failed its check, and can read far too low. For 17 films of silicon nitride, silicon and carbon at room temperature, it gave a median 0.7 of the measured value, and 0.4 to 1.0 for eight in ten. It told them apart no better than one constant does. Hydrogenated silicon came out at a third of the measured value, and a bulk diamond-like carbon at under a tenth. Three carbon films read 0.8 to 1.5 at room temperature, and 0.4 to 0.9 at 100 K.", "at_300_k_w_per_m_k": 0.58, "along_x_y_and_z_at_300_k_w_per_m_k": [0.574, 0.617, 0.549], "by_temperature_w_per_m_k": {"100 K": 0.278, "150 K": 0.394, "200 K": 0.475, "250 K": 0.535, "300 K": 0.58, "400 K": 0.64, "500 K": 0.677, "600 K": 0.7}}, "dielectric_response": {"method": "Perturbation theory in r²SCAN+rVV10 by our DFT code, on a shifted 2×2×2 mesh, with the ions' part from the harmonic modes at Γ. One soft mode can dominate that part in a cell.", "known_error": "These weren't checked against measurements, and defect levels in a quenched cell's gap can inflate them. In 16 cells the electronic constant was a median 7% above that of a method in VASP, and the static one 11%.", "electronic_dielectric_constant": 5.04, "static_dielectric_constant": 7.48, "mean_born_charges_e": {"H": -0.28, "N": -2.52, "Si": 2.05}}, "run_times": ["r²SCAN+rVV10 relaxation, perturbation theory with a field and Allen–Feldman sums in our DFT code (121 atoms): 1,610 s on 16 vCPUs (AMD EPYC)."]}